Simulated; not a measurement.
{"formula": "Ti2CoIn", "space_group": "P4/mmm", "property": "magnetocrystalline anisotropy and orbital moments", "method": {"name": "r²SCAN with spin–orbit coupling, in the projected form, by second variation, summed by tetrahedra", "program": "dft", "known_error": "On 20 ferromagnetic metals in our tests, given their measured structures and orders, it had the measured easy direction for 16 and the anisotropy constant within a factor of two for 10, but another order can reverse its sign. r²SCAN has no unique form for spins that can tilt. On 60 random magnets with small cells, in the DFT code but with smearing, older PAW data and coarser k-meshes, the spin–orbit part in its multicollinear form, which we trust less, differed from the projected form's by a median of 21%, and had the other sign for 6. In the projected form, second variation came within 10% of self-consistent runs for 56 of the 58 of those that had both."}, "notes": ["These values belong to the calculated collinear order, which may well not be the real one, and another order would have others.", "The anisotropy is for 0 K, and includes the dipolar energy. We haven't tested the orbital moments against measurements.", "The remaining notes are on the crystal's structure and ground state.", "r²SCAN puts the magnetic metals Cr, Fe and Co too low in energy beside many of their compounds, so one that has been made can seem unstable, most of all where that element is among its competing phases.", "r²SCAN can give a metal moments that are too large, or that the real one lacks, and can choose the wrong order."], "caution": "The crystal's structure or ground state is in some doubt; see the notes after the results.", "values": {"anisotropy_constant_MJ_per_m3": -0.55, "anisotropy_energy_meV_per_magnetic_atom": -0.22, "easy_plane_at_right_angles_to": "c", "direction_is_clear_of_the_k_point_error": true, "orbital_moments_μB": {"spins along c": {"Ti": -0.003, "Co": 0.046}, "spins along a": {"Ti": -0.009, "Co": 0.052}}}, "structure": {"cell": {"a": 3.19, "c": 6.449}, "sites": [["Ti", "2g", 0, 0, 0.2103], ["Co", "1c", 0.5, 0.5, 0], ["In", "1d", 0.5, 0.5, 0.5]], "relaxed_in": "r²SCAN", "starting_structure": "a calculated one from the Alexandria database"}, "ground_state": {"method": "r²SCAN", "program": "dft", "energy_above_hull_meV_per_atom": 63, "magnetic_order": "antiferromagnetic"}, "notes_on_the_results": {"notes": ["In the calculated order, spins are parallel out to 6.38 Å, and opposed in all of the Co–Co pairs at 6.45 Å and in none at 7.13 Å. The real crystal's pattern can be another.", "Spin–orbit coupling is added to the collinear state by second variation. In r²SCAN the spin moments within atomic spheres are Ti ±0.58, Co ±1.69 μB. The magnetic atoms are taken to be those of Co.", "The spins lie in the plane at right angles to c. Along c they cost 0.223 meV per magnetic atom more, so K = −0.55 MJ/m³, to within about 0.01 from the k-points and how they are summed.", "In meV per magnetic atom, the energy along a less that along c is made of −0.140 from spin–orbit coupling in second variation with smearing, −0.007 from removing the smearing and −0.076 from the dipolar fields between the atoms (without a sample's shape). Half the change in each element's spin–orbit energy is Ti +0.020, Co −0.098, In −0.062. That splits what two elements cause together equally between them, and would add up to the first part if second order were exact.", "Orbital moments are means over a site's atoms, projected on orthogonalised (Löwdin) atomic orbitals, in second variation, and positive where parallel to the atom's spin.", "The dipolar part is summed over the spin density of the run without spin–orbit coupling. It leaves out each atom's field on itself, taking an atom to be all the points that lie nearest to it.", "In its projected form, r²SCAN sees the spin density only along the direction that is being tested, so a tilt of the spins away from that direction has no exchange field.", "The finest k-mesh has 2,304 points. The directions' energies are summed on it by tetrahedra, which have no smearing but converge more slowly with the k-mesh. The density, the spin and orbital moments and the elements' shares have a Gaussian smearing of 0.1 eV. The PAW data and the cutoff, of 561 eV, are the defaults of the DFT code.", "The remaining notes are on the crystal's structure and ground state.", "The crystal's relaxation moved far from the starting structure."]}, "run_times": {"this_property": ["r²SCAN single point (8 atoms, 288 k-points, spin-polarised): 22 s on 4 vCPUs (Intel Xeon).", "NumPy and SciPy, dipolar sum over the spin density: 4 s on 4 vCPUs (Intel Xeon).", "r²SCAN single point with force-theorem magnetic anisotropy, continued from the converged state (8 atoms, 288 k-points, 2,304-point k-mesh for the non-self-consistent bands, spin-polarised): 3.5 min on 4 vCPUs (Intel Xeon).", "Together these used 16 vCPU-minutes."]}}